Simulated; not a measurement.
{"formula": "CuGa5O8", "space_group": "F-43m", "property": "phonon spectrum", "method": {"name": "harmonic phonons by finite displacements in r²SCAN", "program": "The DFT code for the forces and phonopy 4.13 for the interpolation, with our own scripts for the force constants and sums", "known_error": "In our tests on crystals that r²SCAN makes metals without moments, the entropy at 298 K was typically 2% from the measured one and at worst 13% too low (13 crystals), the highest optical frequency at Γ, without any longitudinal shift, typically 4% and at worst 14% (14), and the zone's boundary wasn't tested."}, "notes": ["The force constants are from frozen waves at 3 distinct wavevectors, on a superlattice that is at least 11 Å across.", "The electrons are smeared by 0.15 eV, which weakens any anomaly that comes from the Fermi surface.", "The sums over the modes are given whether or not the crystal survives to each temperature, and leave out anharmonicity, thermal expansion and the electrons' part.", "The k-points can move a metal's low modes far: in our tests a denser mesh raised one by half in one metal, and made a large imaginary one real in another.", "An instability that the Fermi surface causes between the calculated wavevectors could be missed, as could a weak one to a uniform strain.", "The Debye temperature is that of a Debye spectrum with the same mean frequency, and can lie far from the usual one, which rests on the sound waves.", "The dispersion's lines are in the reciprocal axes of the conventional cell, and run from Γ up to the wave that doubles the primitive cell. A point with * is interpolated, which is least sure for the lowest branches, and can make a real mode imaginary.", "The remaining notes are on the crystal's structure and ground state.", "r²SCAN binds monovalent Cu in oxides too weakly against divalent Cu and the metal, by about 0.1 eV for each Cu atom in our test against measurement. So it makes Cu₂O unstable against CuO and Cu, though the real one is stable.", "r²SCAN puts Cu's and Ag's filled d levels too high, so such a compound's gap is typically 0.8 to 1.5 eV too narrow, and can close."], "caution": "Some of these results are doubtful; see the notes after them.", "values": {"has_imaginary_modes": false, "highest_frequency_cm-1": 698, "optical_frequencies_at_gamma_cm-1": [111, 111, 111, 116, 116, 116, 192, 192, 192, 207, 207, 325, 325, 325, 336, 336, 336, 367, 367, 378, 378, 378, 396, 423, 423, 423, 465, 465, 465, 537, 537, 537, 547, 547, 602, 602, 602, 652, 698], "frequencies_at_zone_boundary_cm-1": {"L": [61, 61, 111, 117, 117, 118, 150, 150, 172, 172, 198, 228, 238, 238, 272, 292, 292, 350, 350, 362, 365, 379, 379, 401, 401, 405, 437, 437, 481, 486, 486, 519, 519, 534, 547, 547, 584, 589, 589, 600, 656, 685], "X": [73, 73, 118, 121, 121, 142, 163, 163, 176, 187, 209, 235, 240, 240, 253, 253, 309, 335, 342, 351, 382, 382, 393, 393, 405, 405, 447, 472, 494, 500, 500, 518, 523, 542, 548, 548, 569, 576, 576, 608, 659, 680]}, "dispersion_cm-1": {"(ζ, 0, 0)": {"ζ = 0": [0, 0, 0, 111, 111, 111, 116, 116, 116, 192, 192, 192, 207, 207, 325, 325, 325, 336, 336, 336, 367, 367, 378, 378, 378, 396, 423, 423, 423, 465, 465, 465, 537, 537, 537, 547, 547, 602, 602, 602, 652, 698], "ζ = 1/2*": [54, 54, 109, 112, 112, 128, 136, 142, 142, 179, 198, 205, 205, 235, 301, 301, 318, 340, 357, 359, 359, 368, 387, 387, 402, 416, 416, 447, 448, 480, 480, 489, 537, 537, 537, 540, 559, 596, 596, 606, 655, 691], "ζ = 1": [73, 73, 118, 121, 121, 142, 163, 163, 176, 187, 209, 235, 240, 240, 253, 253, 309, 335, 342, 351, 382, 382, 393, 393, 405, 405, 447, 472, 494, 500, 500, 518, 523, 542, 548, 548, 569, 576, 576, 608, 659, 680]}, "(ζ, ζ, 0)": {"ζ = 0": [0, 0, 0, 111, 111, 111, 116, 116, 116, 192, 192, 192, 207, 207, 325, 325, 325, 336, 336, 336, 367, 367, 378, 378, 378, 396, 423, 423, 423, 465, 465, 465, 537, 537, 537, 547, 547, 602, 602, 602, 652, 698], "ζ = 1/2*": [67, 83, 96, 108, 123, 128, 153, 156, 170, 176, 191, 213, 227, 239, 283, 292, 302, 352, 356, 360, 362, 376, 379, 394, 402, 408, 439, 447, 460, 482, 508, 515, 523, 526, 544, 548, 573, 588, 588, 606, 657, 686], "ζ = 1": [73, 73, 118, 121, 121, 142, 163, 163, 176, 187, 209, 235, 240, 240, 253, 253, 309, 335, 342, 351, 382, 382, 393, 393, 405, 405, 447, 472, 494, 500, 500, 518, 523, 542, 548, 548, 569, 576, 576, 608, 659, 680]}, "(ζ, ζ, ζ)": {"ζ = 0": [0, 0, 0, 111, 111, 111, 116, 116, 116, 192, 192, 192, 207, 207, 325, 325, 325, 336, 336, 336, 367, 367, 378, 378, 378, 396, 423, 423, 423, 465, 465, 465, 537, 537, 537, 547, 547, 602, 602, 602, 652, 698], "ζ = 1/4*": [44, 44, 99, 106, 106, 111, 139, 139, 146, 181, 181, 204, 223, 223, 310, 311, 311, 346, 346, 347, 376, 376, 378, 383, 383, 416, 431, 431, 439, 473, 473, 491, 532, 532, 545, 545, 556, 597, 597, 607, 654, 693], "ζ = 1/2": [61, 61, 111, 117, 117, 118, 150, 150, 172, 172, 198, 228, 238, 238, 272, 292, 292, 350, 350, 362, 365, 379, 379, 401, 401, 405, 437, 437, 481, 486, 486, 519, 519, 534, 547, 547, 584, 589, 589, 600, 656, 685]}}, "density_of_states": {"bin_width_cm-1": 40, "percent_of_modes": [0, 4, 7, 7, 7, 7, 3, 5, 6, 11, 6, 6, 6, 10, 7, 3, 2, 2]}, "mean_frequency_cm-1": 359, "mean_frequency_by_element_cm-1": {"Cu": 124, "Ga": 231, "O": 468}, "debye_temperature_of_the_mean_frequency_K": 689, "widest_gap_cm-1": 44, "branch_groups": [{"branches": 40, "range_cm-1": [0, 608], "kinetic_energy_percent": {"O": 55, "Ga": 37}}, {"branches": 1, "range_cm-1": [652, 660], "kinetic_energy_percent": {"O": 94}}, {"branches": 1, "range_cm-1": [680, 698], "kinetic_energy_percent": {"O": 99}}], "zero_point_energy_meV_per_atom": 66.8, "vibrational_free_energy_meV_per_atom": {"50 K": 67, "100 K": 65, "200 K": 57, "298 K": 41, "600 K": -42, "1000 K": -209}, "vibrational_entropy_J_per_K_mol_atoms": {"50 K": 1.2, "100 K": 4.4, "200 K": 11.8, "298 K": 18.6, "600 K": 33.6, "1000 K": 45.8}, "isochoric_heat_capacity_J_per_K_mol_atoms": {"50 K": 2.6, "100 K": 7.1, "200 K": 14.8, "298 K": 19.0, "600 K": 23.2, "1000 K": 24.3}, "isochoric_specific_heat_at_298_K_J_per_g_K": 0.494, "mean_on_site_force_constant_N_per_m": {"Cu": 78, "Ga": 273, "O": 221}, "rms_displacement_along_one_axis_at_298_K_Å": {"Cu": 0.112, "Ga": 0.069, "O": 0.073}, "rms_displacement_along_one_axis_at_0_K_Å": {"Cu": 0.051, "Ga": 0.037, "O": 0.051}}, "structure": {"cell": {"a": 8.326}, "sites": [["Cu", "4a", 0, 0, 0], ["Ga", "4c", 0.25, 0.25, 0.25], ["Ga", "16e", 0.6284, 0.6284, 0.6284], ["O", "16e", 0.3833, 0.3833, 0.3833], ["O", "16e", 0.862, 0.862, 0.862]], "relaxed_in": "r²SCAN", "starting_structure": "a calculated one from the Alexandria database"}, "ground_state": {"method": "r²SCAN", "program": "dft", "energy_above_hull_meV_per_atom": 82, "magnetic_order": "none"}, "notes_on_the_results": {"notes": ["The zone's boundary is listed only where a wave doubles the cell. The softest mode there has 47% of its kinetic energy on Ga, 40% on Cu and 14% on O, and moves the atoms mostly across the wavevector. Cu moves furthest.", "It's calculated as a metal, without LO–TO splitting, so if the real crystal has a gap, the top of each band of modes may be too low."]}, "run_times": {"this_property": ["r²SCAN single point (14 atoms, 8×8×8 k-mesh): 20 s on 4 vCPUs (AMD EPYC).", "r²SCAN single point, 24 runs: from 21 s (14 atoms, 8×8×8 k-mesh) to 84 s (28 atoms, 256 k-points) on 16 vCPUs (AMD EPYC), summing to 22 min.", "phonopy, phonon spectrum and thermal properties from given force constants (14 atoms): 2 s on 4 vCPUs (Intel Xeon).", "phonopy, phonon density of states from given force constants (14 atoms): 1 s on 4 vCPUs (Intel Xeon).", "phonopy, phonon dispersion from given force constants (14 atoms): 1 s on 4 vCPUs (Intel Xeon).", "Together these used 5.8 vCPU-hours."]}}